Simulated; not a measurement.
{"formula": "InGeF3", "space_group": "P2_1", "property": "Bader charges", "method": {"name": "r²SCAN+rVV10, with Bader's analysis of the density", "program": "our DFT code", "known_error": "In our tests on over 100 crystals, our DFT code's and VASP's mean charges of an element differed by 0.01 e in the median, and by about 0.3 e at most, in perchlorates, where our DFT code's match a calculation with all the electrons."}, "notes": ["A Bader charge is not an oxidation state: in a salt it's usually smaller, and in an alloy it also counts how the atoms share the space.", "Our own script averages the atoms' charges, and gives any maximum of the density on a bond between two like atoms of a non-metal or metalloid to those atoms.", "The remaining notes are on the crystal's structure and ground state.", "The gap of a halide in r²SCAN+rVV10 is typically 25 to 35% too narrow, by our tests."], "caution": "The crystal's structure or ground state is in some doubt; see the notes after the results.", "values": {"mean_charges_e": {"In": 0.9, "Ge": 1.48, "F": -0.79}, "mean_basin_volumes_Å3": {"In": 28.1, "Ge": 17.2, "F": 14.8}}, "structure": {"cell": {"a": 4.71, "b": 8.016, "c": 4.832, "beta": 100.68}, "sites": [["In", "2a", 0.032, 0, 0.4898], ["Ge", "2a", 0.4434, 0.2398, 0.9621], ["F", "2a", 0.4152, 0.0698, 1.2183], ["F", "2a", 0.1587, 0.7273, 0.9549], ["F", "2a", 0.4455, 0.3932, 1.2447]], "relaxed_in": "r²SCAN+rVV10", "starting_structure": "a calculated one from the Alexandria database"}, "ground_state": {"method": "r²SCAN+rVV10", "program": "our DFT code", "energy_above_hull_meV_per_atom": 220, "magnetic_order": "none"}, "notes_on_the_results": {"notes": ["The remaining notes are on the crystal's structure and ground state.", "The crystal's relaxation moved far from the starting structure.", "Another structure of this formula, one built by analogy in space group P2_1/m, lies 12 meV per atom below the crystal."]}, "run_times": {"this_property": ["Our DFT code, r²SCAN+rVV10 single point with Bader charges (10 atoms, 216 k-points): 29 s on 4 vCPUs (AMD EPYC)."]}}